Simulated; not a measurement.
{"formula": "Ba2Fe2N3", "space_group": "Cmce", "property": "band gap", "method": {"name": "HSE06, without phonons or spin–orbit coupling", "program": "dft", "known_error": "In our tests HSE06 left no gap in two magnets that are measured to have one of about 1 eV or more."}, "notes": ["The calculation keeps the crystal's symmetry, so it could miss a gap that needs orbitals or charges to order, or atoms to pair.", "The remaining notes are on the crystal's structure and ground state.", "r²SCAN can give a metal moments that are too large, or that the real one lacks, and can choose the wrong order.", "r²SCAN puts the magnetic metals Cr, Fe and Co too low in energy beside many of their compounds, so this crystal's energy above the hull may be too high."], "caution": "The crystal's structure or ground state is in some doubt; see the notes after the results.", "structure": {"cell": {"a": 8.535, "b": 10.407, "c": 5.754}, "sites": [["Ba", "8e", 0.25, 0.1175, 0.25], ["Fe", "8f", 0, 0.1526, 0.8394], ["N", "4a", 0, 0, 0], ["N", "8f", 0, 0.2151, 0.5476]], "relaxed_in": "r²SCAN", "starting_structure": "a calculated one from the Alexandria database"}, "values": {"band_gap_eV": 0.0}, "ground_state": {"method": "r²SCAN", "program": "dft", "energy_above_hull_meV_per_atom": 3, "band_gap_eV": 0.0, "magnetic_order": "antiferromagnetic"}, "notes_on_the_results": {"notes": ["The remaining notes are on the crystal's structure and ground state.", "The crystal's relaxation moved far from the starting structure.", "The crystal's relaxation began in space group P2_1/c with 14 atoms in the primitive cell, and ended within 0.03 Å of the higher symmetry of space group Cmce.", "Without a U, r²SCAN may turn an insulating nitride with moments into a metal: in our tests HSE06 opened a gap of over 0.3 eV in 12 of 40 such metals."]}, "run_times": {"this_property": ["HSE06 single point with band energies, 2 runs (28 atoms, 32 k-points, bands at 5 k-points, spin-polarised): 19 to 20 min each on 32 vCPUs (AMD EPYC).", "PBEsol+U single point, 6 runs (28 atoms, 8 k-points, spin-polarised): 16 to 23 s each on 4 vCPUs (AMD EPYC), summing to 1.8 min.", "PBEsol+U search for the lowest filling of the orbitals (28 atoms, 8 k-points, spin-polarised, light settings): 5.8 min on 4 vCPUs (AMD EPYC).", "Together these used 21 vCPU-hours."]}}